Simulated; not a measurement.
{"formula": "Ba2CaZn3F12", "space_group": "R-3m", "property": "electric field gradients and quadrupole couplings", "method": {"name": "r²SCAN", "program": "dft", "known_error": "In our tests on 74 crystals, 83 quadrupole couplings of various elements lay typically 10% from the measured ones, and within 25% four times in five, though small ones can be far off."}, "notes": ["The gradients are for atoms at rest. Vzz is the tensor's principal value of largest size. A coupling is the size of eQVzz/h, for the isotope's tabulated quadrupole moment Q (Stone, IAEA, INDC(NDS)-0833, 2021). A site's number counts its element's sites in the structure's order.", "The remaining notes are on the crystal's structure and ground state.", "The gap of a halide in r²SCAN is typically 25 to 35% too narrow, by our tests."], "caution": "Some of these results are doubtful; see the notes after them.", "structure": {"cell": {"a": 7.255, "c": 16.894}, "sites": [["Ba", "6c", 0, 0, 0.3879], ["Ca", "3a", 0, 0, 0], ["Zn", "9d", 0.5, 0, 0.5], ["F", "18h", 0.1376, 0.8624, 0.1401], ["F", "18h", 0.1484, 0.8516, 0.7132]], "relaxed_in": "r²SCAN", "starting_structure": "a calculated one from the Alexandria database"}, "values": {"sites": {"Ba": {"Vzz_1e21_V_per_m2": -1.34, "asymmetry": 0.0, "isotope": "137Ba", "quadrupole_coupling_size_MHz": 7.64, "highest_NQR_line_MHz": 3.82}, "Ca": {"Vzz_1e21_V_per_m2": 4.27, "asymmetry": 0.0, "isotope": "43Ca", "quadrupole_coupling_size_MHz": 4.21, "highest_NQR_line_MHz": 0.902}, "Zn": {"Vzz_1e21_V_per_m2": 4.09, "asymmetry": 0.17, "Vzz_axis": "at 65° to its shortest bond (to F)", "isotope": "67Zn", "quadrupole_coupling_size_MHz": 12.1, "highest_NQR_line_MHz": 3.6}, "F1": {"Vzz_1e21_V_per_m2": -4.36, "asymmetry": 0.98}, "F2": {"Vzz_1e21_V_per_m2": 4.09, "asymmetry": 0.79}}}, "ground_state": {"method": "r²SCAN", "program": "dft", "energy_above_hull_meV_per_atom": 100, "magnetic_order": "none"}, "notes_on_the_results": {"notes": ["Where the asymmetry is near 1, Vzz's sign and axis say little."]}, "run_times": {"this_property": ["r²SCAN single point with electric field gradients (18 atoms, 175 k-points): 17 s on 4 vCPUs (AMD EPYC)."]}}